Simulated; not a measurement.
{"formula": "Li4AlSbO6", "space_group": "C2", "property": "effective masses", "method": {"name": "r²SCAN without spin–orbit coupling or phonons, as the bare bands' conductivity masses, averaged over each edge's carriers at 300 K", "program": "The DFT code and BoltzTraP2 26.3.1", "known_error": "In our tests against HSE06 with spin–orbit coupling, r²SCAN's mean masses were 8% off for the electrons of 12 semiconductors and 13% off for the holes of nine, which were mostly too light."}, "notes": ["A carrier's mass is the harmonic mean over directions.", "The distance to the next band is the least at one k-point, among the states within 0.1 eV of the edge.", "Coordinates of k are in the reciprocal axes of the conventional cell.", "The remaining notes are on the crystal's structure and ground state.", "The gap in r²SCAN is typically 20 to 30% too narrow, by our tests."], "structure": {"cell": {"a": 5.055, "b": 8.755, "c": 5.095, "beta": 109.28}, "sites": [["Li", "2a", 0, 0, 0], ["Li", "2a", 0, 0.3186, 0], ["Li", "2a", 0, 0.6762, 0], ["Li", "2b", 0, 0.1615, 0.5], ["Al", "2b", 0, 0.8297, 0.5], ["Sb", "2b", 0, 0.4953, 0.5], ["O", "4c", 0.2173, 0.6664, 0.728], ["O", "4c", 0.2393, 0.8387, 0.2745], ["O", "4c", 0.2477, 0.9808, 0.7248]], "relaxed_in": "r²SCAN", "starting_structure": "a calculated one from the Open Quantum Materials Database"}, "values": {"electron_mass_mₑ": 0.66, "electron_masses_by_direction_mₑ": {"along b": 0.58, "at 6° from the normal to the bc plane": 0.59, "at 6° from c": 0.89}, "electron_density_of_states_mass_mₑ": 0.65, "effective_density_of_conduction_states_at_300_K_per_cm3": 1.3e+19, "conduction_bottom_at": "Γ", "distance_to_the_next_conduction_band_eV": 2.93, "hole_mass_mₑ": 2.3, "hole_masses_by_direction_mₑ": {"at 9° from [101]": 1.2, "at 9° from [10−1]": 4.1, "along b": 4.2}, "hole_density_of_states_mass_mₑ": 3.3, "effective_density_of_valence_states_at_300_K_per_cm3": 1.5e+20, "valence_top_at": "zone-boundary point k = (0, 1, 0)", "distance_to_the_next_valence_band_eV": 0.1}, "ground_state": {"method": "r²SCAN", "program": "dft", "energy_above_hull_meV_per_atom": 0, "magnetic_order": "none"}, "run_times": {"this_property": ["r²SCAN single point with band energies (12 atoms, 84 k-points, bands at 150 k-points): 23 s on 4 vCPUs (Intel Xeon).", "r²SCAN single point with band energies, 4 runs (12 atoms, 84 k-points): from 6 s (bands at 250 k-points) to 12 s (bands at 320 k-points) on 16 vCPUs, summing to 36 s.", "BoltzTraP2, band interpolation and Boltzmann transport (12 atoms, 6 bands, 658 irreducible k-points): 18 s on 4 vCPUs (AMD EPYC).", "Together these used 12 vCPU-minutes."]}}